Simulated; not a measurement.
{"step": "CNH* → CN* + H*", "face": "Rh(111)", "about": "Part of a network of reactions for the thermal atomic layer deposition of Rh on itself. The slab was cut from the crystal at rev-vdW-DF2's lattice (a = 3.811 Å), and is 6.6 Å thick, with its lowest 50% of atoms held. In rev-vdW-DF2's tests of this slab with Cl, CO and an adatom, a finer k-mesh than the energies' moved an energy of adsorption by up to 0.01 eV (0.6%), a wider cell (where the site was the same) by 0.04 eV (2.1%), and more held layers by 0.06 eV (3.0%), where the percentages are of those energies' mean size. The clean slab has no moment in rev-vdW-DF2, but r²SCAN+rVV10 has a magnetic state that is 3 meV an atom lower, which isn't used.", "method": "Plane-wave PAW DFT in our DFT code. rev-vdW-DF2 made the structures and vibrations, from starts that learned potentials proposed, and r²SCAN+rVV10, optB88-vdW and RPBE are single points on those structures. optB88-vdW is close kin to rev-vdW-DF2, so their agreement shows little, and RPBE has no dispersion, so it binds large fragments too weakly. A star marks what is adsorbed. Each fragment is alone in its cell on a clean face, where a film that grows is crowded and rough. Energies are electronic, with no zero-point energy unless they say so. The slab is Rh64, with its lowest 32 atoms held, in a cell of 1.01 nm² by 22.5 Å, with a dipole correction. Its k-mesh is 2×2 shifted for structures and 3×3 shifted for energies, which are extrapolated from a Gaussian smearing of 0.2 eV. Each energy had a search for lower electronic states. rev-vdW-DF2's also tested for a magnet, and the other methods have spin only where it found one. Wavenumbers are with the slab held still, so by the reduced mass the stretch of a bond to one of its atoms is too low, by up to about half where that atom is much the lighter. Reactants and products are each at their lowest found, and apart, from runs that aren't among those timed here. Atoms count as bonded within 1.22 times the sum of their covalent radii plus 0.1 Å, and hollows of different stacking aren't told apart.", "search": "The learned potential PET-MAD began 18 scans and 40 guesses with the bonds half made, and refined the lowest, which it also tried at 24 other places. Another learned potential climbed from 32 copies of the lowest tops. DFT tried 4 of the lowest paths, and a lower one may exist. Moves between sites and conformers are taken to be faster than the step. One calculator jumped between all these structures, which is the likely cause of any warning on its trajectory's energy.", "known_errors": ["Against 15 barriers of small molecules on Ru, Rh, Ir and NiAl, derived from measurements (three are those of functionals that match molecular beams, one of them RPBE), the mean absolute error was 0.41 eV (46% of the mean size) in rev-vdW-DF2, 0.50 (55%) in r²SCAN+rVV10, 0.35 (39%) in optB88-vdW and 0.16 (18%) in RPBE. On average rev-vdW-DF2 put the 7 from the gas 0.56 eV (77%) too low, the 5 splittings on the surface 0.29 eV (31%) too low and the 3 recombinations 0.28 eV (22%) too high. In rev-vdW-DF2, 29 differences between them of over 0.2 eV (0.87 on average) were 58% off, and 86% had the right sign. So rev-vdW-DF2 missed our pass mark (0.2 eV and 25%, with differences under 50% off and 85% right in sign). RPBE met it. Trends between faces are barely tested. No measured case had a halogen, a precursor or a large ligand, or was on Mo or a silicide.", "A random 162 steps were searched again on PET-MAD alone, about three times as hard and from another seed. In rev-vdW-DF2 its top was over 0.1 eV lower (about 14% of a typical barrier) in 24, and that much higher in 11. Only 10 of the lower ones were converged saddles that lead to the products, and those were at most 0.5 eV lower.", "As a test of the program alone, VASP made r²SCAN+rVV10 single points on the same structures for 1099 steps of smaller fragments without spin. Its barriers differed from our DFT code's by a mean 0.004 eV (0.6% of their mean size), and by at most 0.03."], "outcome": "The top is a saddle that was converged on DFT's forces, with a negative curvature along its mode. DFT relaxations from its two sides gave the structures before and after it. Those could stop at 0.05 eV/Å, so either may be a shelf and no true minimum.", "top_above_the_reactants_eV": {"rev-vdW-DF2": 1.08, "r²SCAN+rVV10": 1.02, "optB88-vdW": 1.12, "RPBE": 1.21, "range": "0.19 eV, 17% of their mean size (0.10 eV without RPBE)"}, "reaction_energy_eV": {"rev-vdW-DF2": 0.21, "r²SCAN+rVV10": 0.03, "optB88-vdW": 0.24, "RPBE": 0.37, "range": "0.34 eV, 160% of their mean size (0.21 eV without RPBE)", "signs": "too near zero to tell"}, "rates": {"about": "By transition-state theory, at kT/h over the highest in free energy of the top and the two sides, with no tunnelling, diffusion or count of equivalent paths. Where two fragments meet, a constant is per site, and is to be multiplied by both coverages. The adsorbate's atoms vibrate harmonically on a rigid slab, with imaginary modes and those under 50 cm⁻¹ raised to that, which understates the entropy of what is loosely bound.", "°C": [200, 300, 400], "forward": {"rev-vdW-DF2_zero_point_change_to_the_top_eV": -0.19, "rev-vdW-DF2_prefactor_over_the_top_at_300_°C_per_s": "7.6e+12", "log10_rate_constant_per_s": {"rev-vdW-DF2": [3.4, 5.1, 6.3], "r²SCAN+rVV10": [3.9, 5.6, 6.7], "optB88-vdW": [2.9, 4.7, 6.0], "RPBE": [1.9, 3.9, 5.2], "range": [2.0, 1.7, 1.5], "range_without_RPBE": [1.0, 0.9, 0.7]}}, "backward": {"rev-vdW-DF2_zero_point_change_to_the_top_eV": -0.09, "rev-vdW-DF2_prefactor_over_the_top_at_300_°C_per_s": "2.3e+13", "log10_rate_constant_per_s": {"rev-vdW-DF2": [5.0, 6.6, 7.6], "r²SCAN+rVV10": [3.7, 5.4, 6.7], "optB88-vdW": [4.9, 6.5, 7.6], "RPBE": [5.2, 6.7, 7.8], "range": [1.5, 1.3, 1.1], "range_without_RPBE": [1.3, 1.2, 0.9]}}}, "in_rev-vdW-DF2": {"apart": {"CNH*": "C to 3 Rh", "CN*": "C to 3 Rh; N to 2 Rh", "H*": "H to 3 Rh"}, "along_the_path": {"before": {"eV_against_the_top_on_the_structures_mesh": -1.01, "parting_N2–H3_Å": 1.02, "bonded": "C to 3 Rh"}, "top": {"eV_against_the_top_on_the_structures_mesh": 0.0, "parting_N2–H3_Å": 1.37, "bonded": "C to 3 Rh; H to 1 Rh"}, "after": {"eV_against_the_top_on_the_structures_mesh": -0.79, "parting_N2–H3_Å": 3.07, "bonded": "C to 3 Rh; N to 1 Rh; H to 3 Rh"}}, "at_the_top": {"bonds_to_the_slab_Å": {"C1–Rh(s)": [1.94, 2.21, 2.22], "H3–Rh(s)": [1.82]}, "own_bonds_Å": {"C1–N2": 1.23}, "bader_charge_e": -0.39, "bader_charges_e": {"C1": 0.48, "N2": -1.07, "H3": 0.2}, "work_function_eV": {"clean": 5.43, "with_it": 5.62}, "d_band_centre_of_the_bonded_atoms_when_clean_eV": -1.77, "largest_move_of_a_slab_atom_Å": 0.1, "wavenumbers_cm-1": "1127i 68 226 253 313 339 393 905 1644", "structure_Å": "C1 0.00 0.00 1.41; N2 -0.84 -0.53 2.15; H3 -1.86 -1.14 1.49; Rh(s) -0.16 -1.73 0.02; Rh(s) -1.57 0.71 0.03; Rh(s) 1.24 0.70 0.09; Rh(s) -2.88 -1.67 0.07"}}, "run_times": ["a search for a fragment's poses with the learned potential PET-MAD (67 atoms): 132 s on 16 vCPUs (AMD EPYC).", "a search for a step's saddles with the learned potential PET-MAD (67 atoms): 887 s on 16 vCPUs (AMD EPYC).", "rev-vdW-DF2 search for a saddle and its ends in our DFT code, with the learned potential PET-MAD choosing the steps, 2 runs (67 atoms): 628 to 992 s each on 16 vCPUs (AMD EPYC).", "rev-vdW-DF2 relaxation of a slab in our DFT code (64 atoms): 27 s on 16 vCPUs (AMD EPYC).", "rev-vdW-DF2 single point on a slab in our DFT code, with a search for lower electronic states, 3 runs (64 to 67 atoms): 21 to 319 s each on 16 vCPUs (AMD EPYC).", "r²SCAN+rVV10 single point on a slab in our DFT code, with a search for lower electronic states, 2 runs (64 to 67 atoms): 103 to 235 s each on 16 vCPUs (AMD EPYC).", "optB88-vdW single point on a slab in our DFT code, with a search for lower electronic states, 2 runs (64 to 67 atoms): 43 to 66 s each on 16 vCPUs (AMD EPYC).", "RPBE single point on a slab in our DFT code, with a search for lower electronic states, 2 runs (64 to 67 atoms): 26 to 59 s each on 16 vCPUs (AMD EPYC).", "searches for saddles and their ends with a learned potential, and not DFT (67 atoms): 18 s on one shared H100.", "rev-vdW-DF2 force constants of an adsorbate by finite differences in our DFT code (67 atoms): 422 s on 16 vCPUs (AMD EPYC)."]}